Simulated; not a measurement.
{"material": "amorphous Sn₂₈Zn₂₇In₂₃Mg₂₂ oxide", "family": "amorphous oxide semiconductors", "design": {"base": "Zn", "second": "Sn", "second_percent": 28, "third": "In", "third_percent": 23, "fourth": "Mg", "fourth_percent": 22}, "nominal_atomic_percent": {"In": 9.6, "Mg": 9.19, "O": 58.25, "Sn": 11.69, "Zn": 11.27}, "method": "One cell of this glass, which learned potentials quenched from the melt and DFT then relaxed. One cell's values scatter about the glass's. Springs kept the hot anions from pairing. So fast a quench leaves more disorder than a real glass has, and the composition may really crystallise or unmix. VASP then calculated the cells in r²SCAN+rVV10 at one k-point, without spin. A cell counts as relaxed if no force is over 0.15 eV/Å. A learned potential proposes how the ions follow a strain or a field, and directions in which it slides are pinned. That can leave one cell's modulus a fifth too high. The moduli are Voigt's averages, an upper bound. Neighbours are counted within 1.32 times the cation's usual distance to its three nearest anions, and their means are over the cations. The mean bond length averages each kind of bond's median. The formation energy is from the elements' crystals and molecules, whose runs had their own cutoff and k-meshes, with no correction. The electrons' responses are plain r²SCAN's. The spectrum is of independent electrons on a finer mesh, with the empty bands raised by HSE06's shift. Tauc's line is fitted where α is 30,000 to 200,000 per cm, and no gap is given where it ends well below the cells' lowest transitions. The index is at 633 nm, from ε∞ in a finite field, with that spectrum's dispersion.", "check_against_measurements": {"summary": "Against measurements on dense films and bulk glasses of oxides and oxynitrides, this method's mean error, and its root-mean-square error in a change, were: density 1% low and 5% (45 cases); Young's modulus 18% low and 21% (29 cases); index 1% high and 3% (34 cases); dielectric constant κ 3% low and 37% (76 cases); Tauc gap 13% low and 23% (31 cases, and 1 with no value). Over amorphous materials of all sorts, they were 1% high and 2% for 50 bond lengths, and 1% high and 13% for 53 coordination numbers. No formation energy or thermal conductivity was compared.", "properties": {"density": {"bar": "met", "least_change_taken_as_resolved": "12%"}, "Young's modulus": {"bar": "missed, with an error in a change of 21% (23% among films), against a bar of 11% and 64% for predicting no change", "least_change_taken_as_resolved": "26%"}, "refractive index": {"bar": "missed, with an error in a change of 4.1% among films, against a bar of 3.5% and 19% for predicting no change", "least_change_taken_as_resolved": "7%"}, "dielectric constant κ": {"bar": "missed, with an error in a change of 37% (45% among films), against a bar of 15% and 90% for predicting no change", "least_change_taken_as_resolved": "57%"}, "mean bond length": {"bar": "missed, with an error in a change of 2.7% among films, against a bar of 2% and 22% for predicting no change", "least_change_taken_as_resolved": "4%"}, "mean coordination number": {"bar": "missed, with an error in a change of 13% (15% among films), against a bar of 10% and 69% for predicting no change", "least_change_taken_as_resolved": "17%"}}}, "atoms_in_the_cell": {"In": 10, "Mg": 9, "O": 60, "Sn": 12, "Zn": 12}, "density_g_per_cm3": 5.943, "youngs_modulus_gpa": 114.65, "mean_coordination": 5.233, "mean_bond_length_angstrom": 2.07, "formation_energy_ev_per_atom": -1.91, "bulk_modulus_gpa": 103.097, "shear_modulus_gpa": 43.604, "failures": [], "structure_from_the_learned_potential": {"cubic_cell_side_angstrom": 10.829, "positions_angstrom": {"In": [[6.168, 5.766, 7.884], [5.584, 3.916, 5.434], [6.623, 9.553, 6.886], [9.58, 6.883, 10.221], [2.86, 3.345, 3.375], [2.765, 5.72, 6.534], [8.536, 2.014, 5.676], [7.052, 2.331, 8.369], [1.788, 0.015, 8.935], [0.513, 4.948, 8.637]], "Mg": [[10.539, 10.159, 6.12], [3.162, 6.586, 3.806], [9.027, 7.338, 6.598], [5.709, 7.365, 4.817], [3.685, 5.746, 9.765], [5.592, 0.98, 5.164], [0.264, 2.314, 7.523], [9.357, 4.453, 2.146], [1.74, 9.736, 3.513]], "O": [[0.264, 9.58, 8.163], [9.592, 3.374, 3.83], [3.13, 7.085, 0.312], [7.357, 3.861, 1.849], [1.543, 7.796, 3.132], [8.484, 1.246, 1.91], [8.554, 9.134, 7.434], [4.368, 4.597, 7.172], [5.06, 7.047, 9.22], [1.639, 10.171, 5.384], [6.316, 0.303, 3.409], [2.9, 1.323, 10.196], [2.968, 5.237, 2.232], [2.935, 3.949, 10.188], [0.396, 7.738, 0.34], [2.042, 1.458, 7.411], [1.126, 2.353, 4.291], [0.653, 5.133, 0.002], [2.312, 2.2, 1.65], [1.364, 4.116, 6.917], [7.086, 8.35, 3.73], [6.86, 2.583, 4.486], [4.832, 3.113, 2.707], [1.672, 9.945, 0.104], [7.643, 6.277, 9.411], [9.813, 3.378, 6.509], [10.458, 2.894, 1.342], [0.468, 10.787, 2.369], [4.433, 7.953, 3.001], [6.98, 3.988, 7.036], [2.035, 5.001, 4.617], [8.096, 3.409, 9.933], [5.938, 6.216, 1.264], [7.764, 0.726, 9.602], [9.817, 0.841, 7.29], [10.343, 0.465, 10.373], [8.621, 6.043, 1.063], [5.012, 9.857, 5.566], [6.046, 9.586, 8.866], [5.447, 4.433, 10.005], [9.045, 8.959, 10.293], [6.629, 8.741, 0.72], [9.462, 0.481, 4.509], [2.191, 6.309, 8.479], [0.259, 2.968, 9.325], [2.836, 9.229, 8.072], [6.824, 7.239, 6.501], [4.004, 2.269, 5.376], [9.514, 8.637, 2.366], [5.09, 5.55, 4.315], [5.565, 1.467, 0.67], [3.531, 7.386, 5.595], [9.814, 8.618, 5.129], [4.989, 2.002, 8.526], [10.819, 5.73, 2.629], [6.958, 0.924, 6.647], [10.257, 6.683, 8.247], [3.361, 10.645, 2.949], [10.123, 6.051, 5.297], [4.334, 9.752, 0.226]], "Sn": [[10.276, 1.614, 2.98], [7.162, 4.914, 0.109], [9.276, 10.413, 8.808], [1.519, 6.399, 1.367], [4.471, 2.679, 10.305], [2.985, 0.257, 1.087], [10.466, 7.347, 3.762], [6.628, 2.05, 2.46], [0.161, 4.221, 5.122], [4.793, 7.896, 1.052], [10.576, 9.644, 0.799], [1.267, 3.133, 0.184]], "Zn": [[5.184, 4.972, 2.46], [3.204, 9.199, 6.156], [6.269, 10.613, 10.612], [7.702, 7.657, 2.0], [8.989, 1.926, 0.057], [2.253, 1.166, 5.453], [4.286, 8.824, 9.129], [5.107, 9.704, 3.461], [8.4, 9.763, 3.832], [6.945, 8.072, 9.696], [3.577, 2.701, 7.353], [1.209, 7.95, 8.47]]}}, "structure_relaxed_by_dft": {"cubic_cell_side_angstrom": 10.822, "positions_angstrom": {"In": [[6.177, 5.752, 7.892], [5.581, 3.922, 5.437], [6.621, 9.552, 6.86], [9.582, 6.877, 10.223], [2.871, 3.323, 3.392], [2.775, 5.726, 6.531], [8.518, 2.051, 5.671], [7.051, 2.315, 8.363], [1.785, 0.011, 8.942], [0.525, 4.936, 8.625]], "Mg": [[10.53, 10.173, 6.1], [3.153, 6.582, 3.803], [9.028, 7.33, 6.607], [5.698, 7.331, 4.811], [3.683, 5.741, 9.758], [5.584, 0.984, 5.149], [0.267, 2.305, 7.522], [9.349, 4.46, 2.158], [1.764, 9.733, 3.503]], "O": [[0.256, 9.58, 8.158], [9.581, 3.383, 3.844], [3.123, 7.064, 0.316], [7.379, 3.84, 1.836], [1.539, 7.8, 3.136], [8.49, 1.231, 1.912], [8.523, 9.101, 7.466], [4.379, 4.605, 7.168], [5.068, 7.035, 9.227], [1.633, 10.156, 5.373], [6.357, 0.285, 3.41], [2.918, 1.317, 10.182], [2.95, 5.215, 2.234], [2.932, 3.948, 10.182], [0.398, 7.745, 0.342], [2.036, 1.437, 7.406], [1.122, 2.35, 4.292], [0.641, 5.133, 0.004], [2.3, 2.185, 1.659], [1.405, 4.085, 6.926], [7.056, 8.348, 3.736], [6.836, 2.587, 4.47], [4.824, 3.094, 2.656], [1.673, 9.948, 0.132], [7.655, 6.267, 9.402], [9.819, 3.394, 6.521], [10.456, 2.899, 1.357], [0.463, 10.775, 2.391], [4.414, 7.933, 2.982], [6.995, 3.972, 7.025], [2.037, 5.006, 4.621], [8.089, 3.406, 9.925], [5.93, 6.2, 1.253], [7.756, 0.721, 9.597], [9.793, 0.847, 7.285], [10.336, 0.467, 10.375], [8.617, 6.044, 1.073], [5.003, 9.871, 5.557], [6.033, 9.583, 8.836], [5.449, 4.428, 9.993], [9.034, 8.951, 10.29], [6.629, 8.725, 0.708], [9.443, 0.5, 4.519], [2.198, 6.304, 8.473], [0.264, 2.955, 9.327], [2.822, 9.22, 8.069], [6.811, 7.216, 6.49], [3.984, 2.28, 5.342], [9.489, 8.657, 2.376], [5.064, 5.53, 4.293], [5.564, 1.453, 0.664], [3.55, 7.386, 5.587], [9.789, 8.623, 5.146], [4.98, 2.023, 8.501], [10.799, 5.744, 2.635], [6.95, 0.925, 6.633], [10.262, 6.675, 8.247], [3.39, 10.638, 2.952], [10.132, 6.06, 5.306], [4.33, 9.736, 0.215]], "Sn": [[10.273, 1.617, 2.989], [7.163, 4.913, 0.114], [9.269, 10.406, 8.806], [1.509, 6.399, 1.372], [4.474, 2.676, 10.294], [3.013, 0.262, 1.087], [10.451, 7.369, 3.769], [6.63, 2.044, 2.446], [0.171, 4.227, 5.125], [4.791, 7.884, 1.033], [10.565, 9.647, 0.81], [1.266, 3.137, 0.196]], "Zn": [[5.126, 4.966, 2.421], [3.2, 9.2, 6.155], [6.26, 10.593, 10.596], [7.692, 7.651, 2.004], [8.987, 1.929, 0.06], [2.256, 1.154, 5.451], [4.284, 8.802, 9.104], [5.134, 9.668, 3.46], [8.337, 9.816, 3.8], [6.978, 8.088, 9.661], [3.531, 2.723, 7.348], [1.201, 7.943, 8.477]]}}, "run_times": ["melt and quench on the learned potential PET-MAD-S 1.6 (with VASP's single points, to correct its pressure), 6 runs (101 to 105 atoms): 2,842 to 4,666 s each on 16 vCPUs (AMD EPYC, Intel Xeon).", "r²SCAN+rVV10 relaxation in VASP, 6 runs (101 to 105 atoms): 776 to 3,178 s each on 16 vCPUs (AMD EPYC).", "r²SCAN response to a field in VASP, 4 runs (101 to 105 atoms): 1,561 to 3,507 s each on 16 vCPUs (AMD EPYC, Intel Xeon).", "r²SCAN+rVV10 force constants in VASP, 4 runs (101 to 105 atoms): 1,398 to 1,858 s each on 16 vCPUs (AMD EPYC).", "r²SCAN+rVV10 elastic constants in VASP, 6 runs (101 to 105 atoms): 2,602 to 3,769 s each on 16 vCPUs (AMD EPYC).", "HSE06 levels in VASP, 4 runs (101 to 105 atoms): 259 to 327 s each on 16 vCPUs (AMD EPYC, Intel Xeon).", "r²SCAN optical spectrum in VASP, 4 runs (101 to 105 atoms): 1,394 to 3,204 s each on 16 vCPUs (AMD EPYC)."]}